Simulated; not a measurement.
{"formula": "Cs2CuCl3F", "space_group": "Immm", "property": "relaxed structure and formation energy", "method": {"name": "r²SCAN+rVV10", "program": "dft"}, "notes": ["A learned potential took the relaxation's first steps, and DFT finished it. No distortion of lower symmetry was looked for, except any that an order of spins or orbitals brings, so the crystal may be unstable against one.", "The hull is built from a list of measured and predicted phases of these elements, in the same method. Most of those were relaxed by a learned potential and then loosely by DFT, which in a few left the potential's cell as it was.", "In our tests the cohesive energies of 22 transition metals missed by 0.4 eV per atom on average, and a compound carries its elements' errors in proportion.", "A label such as Cl1 counts that element's sites, in the structure's order.", "The formation energy is relative to bcc Cs, fcc Cu, Cl₂ molecules and F₂ molecules.", "Our list of phases has no other structure of this formula, so none was compared.", "Its gap is called direct or indirect in the zone of the magnetic cell, which is twice as large as the crystal's primitive cell and folds its bands.", "Without a U, the gap in r²SCAN+rVV10 of a compound with moments on an open d shell can be several times too narrow.", "r²SCAN+rVV10 can choose the wrong magnetic order, or give one to a crystal that really has none."], "values": {"formation_energy_eV_per_atom": -1.865, "energy_above_hull_meV_per_atom": 84, "cohesive_energy_eV_per_atom": 3.37, "band_gap_eV": 0.83, "gap_is_direct": false, "least_direct_gap_eV": 0.95, "density_g_per_cm3": 3.96, "volume_Å3_per_atom": 27.24, "magnetic_order": "antiferromagnetic", "kind_of_order_is_decided_in_this_method": true, "net_moment_μB_per_formula_unit": 0.0, "dimensions_of_bonding": 3, "is_polar": false, "nearest_neighbours_Å": {"Cu–Cl": 2.26, "Cu–F": 2.65, "Cs–F": 3.08}, "neighbours": {"Cs": "2 F at 3.08 Å and 7 Cl (2 at 3.34, 1 at 3.49 and 4 at 3.53 Å)", "Cu": "4 Cl (2 at 2.26 and 2 at 2.31 Å) and 2 F at 2.65 Å [CuCl₄ square]", "Cl1": "2 Cu at 2.31 Å (180° apart) and 4 Cs at 3.34 Å", "Cl2": "1 Cu at 2.26 Å and 5 Cs (1 at 3.49 and 4 at 3.53 Å)", "F": "2 Cu at 2.65 Å (180° apart) and 4 Cs at 3.08 Å"}, "lowest_mixture_of_other_formulas": [{"formula": "Cs2CuCl4", "space_group": "Cmce", "share_of_atoms": 0.667, "formation_energy_eV_per_atom": -1.732, "structure_is_by_analogy": true}, {"formula": "CsCuF3", "space_group": "I4/mcm", "share_of_atoms": 0.238, "formation_energy_eV_per_atom": -2.399, "structure_is_by_analogy": true}, {"formula": "CsCl", "space_group": "Pm-3m", "share_of_atoms": 0.095, "formation_energy_eV_per_atom": -2.341, "structure_is_from": "the Materials Project"}], "energy_above_that_mixture_meV_per_atom": 84}, "structure": {"cell": {"a": 4.625, "b": 5.302, "c": 15.552}, "sites": [["Cs", "4i", 0, 0, 0.3696], ["Cu", "2a", 0, 0, 0], ["Cl", "2b", 0, 0.5, 0.5], ["Cl", "4i", 0, 0, 0.1451], ["F", "2d", 0.5, 0, 0.5]], "relaxed_in": "r²SCAN+rVV10", "before_relaxation": {"source": "a calculated one from the Alexandria database", "space_group": "Immm", "cell": {"a": 4.652, "b": 5.691, "c": 15.667}, "sites": [["Cs", "4i", 0, 0, 0.3733], ["Cu", "2a", 0, 0, 0], ["Cl", "2b", 0, 0.5, 0.5], ["Cl", "4i", 0, 0, 0.1435], ["F", "2d", 0.5, 0, 0.5]]}}, "notes_on_the_results": {"notes": ["Through its 4 Cl and 2 F, Cu shares corners with 4 Cu (Cu–Cl/F–Cu 180°). That count leaves out Cs.", "The Cs₂CuCl₄ in the mixture lies 13 meV per atom below a measured form, which is in space group Pnma (COD 4124510)."], "on_the_method": {"known_error": "On compounds with a large volume per atom in our tests, it missed measured formation enthalpies by 0.06 eV per atom and volumes by 1.7% on average. Its competing phases and elements may have used any of our builds. Put on one zero, their energies agreed within 0.13 meV per atom in nine of ten, but about one magnetic run in fifty ended in another state."}}, "run_times": {"relaxation_and_ground_state": ["The learned potential PET-MAD, first guess at the structure, which DFT may not use (7 atoms): 16 s on 4 vCPUs (AMD EPYC).", "r²SCAN+rVV10 single point, 7 runs (7 atoms): from 8 s (120 k-points, light settings) to 15 s (128 k-points, spin-polarised, light settings) on 4 vCPUs (Intel Xeon), summing to 89 s.", "r²SCAN+rVV10 single point, 12 runs (spin-polarised): from 5 s (14 atoms, 64 k-points, light settings) to 22 s (14 atoms, 108 k-points) on 16 vCPUs, summing to 2.6 min.", "r²SCAN+rVV10 relaxation, 5 runs (spin-polarised): from 10 s (7 atoms, 240 k-points, 2 steps) to 27 s (14 atoms, 108 k-points, 5 steps) on 16 vCPUs, summing to 94 s.", "r²SCAN+rVV10 single point with band energies, 4 runs (14 atoms, 108 k-points, spin-polarised): from 15 s (bands at 15 k-points) to 40 s (bands at 94 k-points) on 16 vCPUs (Intel Xeon), summing to 1.9 min.", "Together these used 1.7 vCPU-hours."]}}